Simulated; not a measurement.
{"film": "amorphous In–Ga–Zn oxide (In:Ga:Zn = 10:1:1)", "defect": "one added H", "method": "Plane-wave PAW DFT in VASP 6.6.1, with the potentials In_d, Ga_d_GW, Zn, O and H, at 450 eV, in a periodic amorphous cell of about 72 metal atoms, made self-consistent at the one k-point (¼, ¼, ¼). Each run begins with a rough one in PBEsol, which in a charged cell gives a BRMIX warning, as it starts from neutral atoms. Every run is a single point at a structure that r²SCAN relaxed in our DFT code, in a cell that a learned potential had quenched. A defect's structure is a minimum from a search about one site. It needn't be the lowest there, nor its charge the stable one. The cell has one defect for about 100 O, and a uniform background cancels any charge. Its O are matched to the perfect film's by the least movement, which also names any vacant site, and a distance from the defect is from the nearest of that site and its H. r²SCAN and LAK are meta-GGAs, and HSE06 is a screened hybrid. A hyperfine coupling, as ESR or ENDOR sees it, is between the cell's one unpaired electron and a nucleus, with the atoms at rest, scalar relativity and no spin–orbit coupling. It has an isotropic (Fermi contact) part and a dipolar one, and its principal values include both. The core's polarisation is included for O, and left out for the metals. The nuclear g-factors are 5.586 for ¹H, −0.758 for ¹⁷O, 1.231 for ¹¹⁵In, 1.344 for ⁶⁹Ga and 0.350 for ⁶⁷Zn, from PySCF's table. An atom's spin is that within its own sphere, so the atoms' spins add up to less than one, and H's small sphere holds only about 37% of a neutral H atom's. The spread is the share of the atoms over which the spin lies, by the participation ratio of their spins' sizes. The pattern's standard deviation is that in field of all the ESR lines together, resolved splittings included, from the couplings of all the cell's In, Ga and H, taken as those isotopes, over all directions, at a g of 2 and in a much greater field. It isn't one line's width, and where one nucleus gives most of it, ESR may see separate lines. In, Ga and Zn count as bonded to O within 2.65, 2.35 and 2.5 Å, and to H within 2.45, 2.2 and 2.25, and H to O within 1.3.", "film's_making": "The film is modelled by 7 cubic, periodic and stoichiometric cells of 177 atoms, with no surface and no hydrogen of their own. A learned potential cooled each from a melt, at 30 K/ps from 1,900 to 700 K, at no pressure. Most compositions were cooled more slowly, but those like this one then tend to crystallise. 1 more of this film's cells was dropped for beginning to crystallise. r²SCAN relaxed the cells to zero pressure, though a cube keeps a shear stress of about 1 GPa, and aged them: it put a vacancy (neutral, and +2) or a proton at each O, or a hydride beside each metal atom, relaxed, undid that and relaxed again, and kept any form that was over 0.04 eV lower with no O–O or metal–metal bond. A wider search can still find lower ones. A sputtered or ALD film isn't made so, and its structure may differ.", "known_errors": "Such a form is almost never the stable one, and many sites have none. Of about 2,100, 99% lay over the mean of the two neighbouring charges in HSE06, and a neutral H atom by 1.7 to 3.2 eV. In eight small radicals in r²SCAN, each element's largest principal values were on average within 3% of those of PySCF with all electrons. In another, whose spin lies in a p orbital of O, r²SCAN's isotropic part there was 50% too large, and HSE06's 4%. At a Zn with spin in its d shell, the core's term that is left out can exceed the isotropic coupling. In six defects' cells in r²SCAN, four k-points moved the largest isotropic coupling by at most 3%, though in three the gap closed, so a larger cell, which wasn't tried, might not hold the electron so. LAK's and HSE06's values are at r²SCAN's structure, and would differ at their own. No second code has repeated a film.", "lab_check": "Against the largest principal values at ten nuclei, of interstitial Zn in ZnSe, H in CaF₂, muonium in MgO and the radicals ZnH, GaO and InO, HSE06's median miss was 5%, with eight within 30%, which passes our bars of 15% and three quarters. r²SCAN's was 5%, and LAK's 6%. But the only Ga and In among them, in GaO and InO, were 46 and 68% too small in HSE06, 30 and 44% in r²SCAN, and 10 and 12% in LAK. We found no measured coupling of a vacancy, or in a film.", "series": "Hyperfine couplings: added H atoms in amorphous In–Ga–Zn oxide (In:Ga:Zn = 10:1:1)", "cell": {"name": "cell 7, site 153", "atoms_with_no_defect": "In60 Ga6 Zn6 O105", "side_Å": 13.43, "film's_density_g/cm³": 6.57}, "charge": "0", "hydrogen_is": "H on metal", "about_this_form": ["This form is a minimum in r²SCAN, but not in HSE06. Relaxing it in HSE06 in our DFT code led to another structure, with a move of 1.4 Å and a formation energy about 3.3 eV lower, whose highest electron lies in the conduction band. All values here, HSE06's included, are at r²SCAN's structure."], "electrons": "one fewer than O²⁻, OH⁻, H⁻ and H₂ need, as with a neutral H atom or a hole on O", "energy_over_the_mean_of_the_two_neighbouring_charges'_forms_(at_−1,_the_one_that_was_searched_as_H⁻_on_metal)_in_HSE06_in_dft,_which_is_positive_if_this_form_is_never_the_stable_one_eV": 3.12, "spin's_spread": {"r²SCAN": 0.039, "LAK": 0.039, "HSE06": 0.033}, "atom_with_the_most_spin_in_its_sphere": {"r²SCAN": "H 177", "LAK": "H 177", "HSE06": "H 177"}, "nuclei,_which_are_any_H_and_the_atoms_with_the_most_spin_or_contact_density": [{"nucleus": "¹H of atom 177", "neighbours_(and_how_many_O_each_metal_has)": "Zn at 1.75 Å (4 O), In at 2.23 Å (5 O); nearest O at 2.20 and 2.45 Å", "spin_in_s,_p_and_d": {"r²SCAN": "0.204 0.000 0.000", "LAK": "0.204 0.000 0.000", "HSE06": "0.233 0.000 0.000"}, "isotropic_coupling_MHz": {"r²SCAN": 789, "LAK": 782, "HSE06": 885}, "principal_values_MHz": {"r²SCAN": [786, 787, 793], "LAK": [779, 780, 786], "HSE06": [882, 883, 889]}}, {"nucleus": "¹⁷O of atom 100", "neighbours_(and_how_many_O_each_metal_has)": "Ga at 1.91 Å (4 O), In at 2.12 Å (5 O), In at 2.19 Å (5 O); H at 2.20 Å", "from_the_defect_Å": 2.2, "in_the_perfect_film": "In at 2.07 Å (5 O), Ga at 2.13 Å (5 O), In at 2.28 Å (6 O)", "moved_from_there_Å": 0.52, "spin_in_s,_p_and_d": {"r²SCAN": "0.007 0.130 0.000", "LAK": "0.007 0.137 0.000", "HSE06": "0.007 0.132 0.000"}, "isotropic_coupling_MHz": {"r²SCAN": -53, "LAK": -59, "HSE06": -51}, "principal_values_MHz": {"r²SCAN": [-27, -28, -103], "LAK": [-33, -34, -109], "HSE06": [-24, -26, -103]}}, {"nucleus": "¹⁷O of atom 115", "neighbours_(and_how_many_O_each_metal_has)": "Zn at 1.98 Å (4 O), In at 2.17 Å (5 O), In at 2.19 Å (5 O), In at 2.47 Å (6 O)", "from_the_defect_Å": 2.48, "in_the_perfect_film": "Zn at 1.95 Å (4 O), In at 2.13 Å (5 O), In at 2.15 Å (5 O), In at 2.56 Å (6 O)", "moved_from_there_Å": 0.09, "spin_in_s,_p_and_d": {"r²SCAN": "0.004 0.100 0.000", "LAK": "0.004 0.104 0.000", "HSE06": "0.004 0.104 0.000"}, "isotropic_coupling_MHz": {"r²SCAN": -28.7, "HSE06": -24.8}, "principal_values_MHz": {"r²SCAN": [-9.6, -9.8, -66.7], "LAK": [-14.8, -15.0, -70.1], "HSE06": [-4.8, -4.9, -64.5]}}, {"nucleus": "⁶⁷Zn of atom 69", "neighbours": "O at 1.95, 1.98, 2.00 and 2.08 Å; H at 1.75 Å; nearest metal In at 3.07 Å", "from_the_defect_Å": 1.75, "in_the_perfect_film": "O at 1.94, 1.95, 2.05 and 2.09 Å; nearest metal In at 3.04 Å", "moved_from_there_Å": 0.23, "spin_in_s,_p_and_d": {"r²SCAN": "-0.008 0.001 0.076", "LAK": "-0.009 -0.002 0.082", "HSE06": "-0.008 0.004 0.064"}, "isotropic_coupling_MHz": {"r²SCAN": -38.4, "LAK": -40.2, "HSE06": -36.7}, "principal_values_MHz": {"r²SCAN": [-22.6, -38.0, -54.7], "LAK": [-23.5, -39.6, -57.6], "HSE06": [-21.1, -37.5, -51.5]}}, {"nucleus": "¹¹⁵In of atom 19", "neighbours": "O at 2.04, 2.11, 2.14, 2.19 and 2.19 Å; nearest metal In at 3.11 Å", "from_the_defect_Å": 2.82, "in_the_perfect_film": "O at 2.04, 2.12, 2.13, 2.15 and 2.19 Å; nearest metal In at 3.07 Å", "moved_from_there_Å": 0.05, "spin_in_s,_p_and_d": {"r²SCAN": "-0.001 -0.002 0.000", "LAK": "-0.002 -0.003 0.000", "HSE06": "-0.002 -0.002 0.000"}, "isotropic_coupling_MHz": {"r²SCAN": -36.5, "LAK": -43.0, "HSE06": -40.0}, "principal_values_MHz": {"r²SCAN": [-35.3, -36.3, -37.8], "LAK": [-41.7, -42.7, -44.6], "HSE06": [-38.8, -39.7, -41.6]}}, {"nucleus": "¹¹⁵In of atom 26", "neighbours": "O at 2.04, 2.08, 2.19, 2.21 and 2.23 Å; nearest metal Ga at 3.11 Å", "from_the_defect_Å": 4.12, "in_the_perfect_film": "O at 2.05, 2.05, 2.23, 2.28, 2.38 and 2.40 Å; nearest metal Ga at 3.10 Å", "moved_from_there_Å": 0.39, "spin_in_s,_p_and_d": {"r²SCAN": "-0.003 0.000 0.004", "LAK": "-0.003 0.000 0.004", "HSE06": "-0.003 0.000 0.003"}, "isotropic_coupling_MHz": {"r²SCAN": -87.8, "LAK": -80.0, "HSE06": -89.8}, "principal_values_MHz": {"r²SCAN": [-81.8, -89.6, -92.0], "LAK": [-73.9, -81.9, -84.2], "HSE06": [-83.2, -92.5, -93.7]}}, {"nucleus": "¹¹⁵In of atom 29", "neighbours": "O at 2.12, 2.12, 2.14, 2.18 and 2.53 Å; H at 2.23 Å; nearest metal In at 3.37 Å", "from_the_defect_Å": 2.23, "in_the_perfect_film": "O at 2.07, 2.15, 2.17, 2.21 and 2.31 Å; nearest metal Zn at 3.35 Å", "moved_from_there_Å": 0.18, "spin_in_s,_p_and_d": {"r²SCAN": "-0.003 0.000 0.005", "LAK": "-0.004 -0.001 0.005", "HSE06": "-0.006 -0.001 0.006"}, "isotropic_coupling_MHz": {"r²SCAN": -95, "LAK": -94, "HSE06": -157}, "principal_values_MHz": {"r²SCAN": [-82, -100, -102], "LAK": [-81, -99, -103], "HSE06": [-143, -162, -166]}}], "ESR_pattern's_standard_deviation_mT": {"whole": {"r²SCAN": 20.5, "LAK": 20.3, "HSE06": 25.3}, "without_the_nucleus_that_adds_most": {"r²SCAN": 15.0, "LAK": 14.8, "HSE06": 19.5}}, "run_times": ["r²SCAN single point with spin, and hyperfine couplings, in VASP (178 atoms): 2,390 s on 16 vCPUs (AMD EPYC).", "LAK single point with spin, and hyperfine couplings, in VASP (178 atoms): 3,515 s on 16 vCPUs (AMD EPYC).", "HSE06 single point with spin, and hyperfine couplings, in VASP (178 atoms): 3,596 s on 32 vCPUs (Intel Xeon)."]}